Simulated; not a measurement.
{"formula": "ScMnCu4Ga2", "space_group": "P4/mmm", "property": "magnetic ground state among collinear orders", "method": {"name": "r²SCAN", "program": "dft", "known_error": "On metals of V to Ni other than oxides and halides in our tests, it told rightly whether a magnet has a net moment or is an antiferromagnet in 82 of 96, made strong magnets' net moments 14% too large on average, and gave moments to 13 of 22 that have no magnetic order. Its competing phases and elements may have used any of our builds. Put on one zero, their energies agreed within 0.13 meV per atom in nine of ten, but about one magnetic run in fifty ended in another state."}, "notes": ["The moments are spins alone, and a site's is that within a sphere whose radius is about 0.4 of its atom's shortest bond.", "A label such as Ga2 counts that element's sites, in the structure's order.", "Moments that are too large can reverse the polarisation's sign, as they do in iron.", "In our tests r²SCAN made most magnetic metals' net moments too large, a few by over half. A weak moment can be several times too large, and even a large one may not be real."], "caution": "Some of these results are doubtful; see the notes after them.", "values": {"magnetic_order": "ferromagnetic", "kind_of_order_is_decided_in_this_method": true, "net_moment_μB_per_formula_unit": 3.88, "magnetisation_T": 0.41, "site_moments_μB": {"Mn": 3.84, "Ga2": -0.03}, "spin_polarisation_at_fermi_level_percent": -17, "list_of_orders": [{"order": "parallel spins", "energy_meV_per_magnetic_atom": 0}, {"order": "spins opposed in none of the Mn–Mn pairs at 4.29 Å and half at 5.98 Å", "energy_meV_per_magnetic_atom": 32}, {"order": "spins opposed in all of the Mn–Mn pairs at 4.29 Å and none at 5.98 Å", "energy_meV_per_magnetic_atom": 74}, {"order": "spins opposed in none of the Mn–Mn pairs at 4.29 Å and all at 5.98 Å", "energy_meV_per_magnetic_atom": 81}]}, "structure": {"cell": {"a": 4.274, "c": 6.02}, "sites": [["Sc", "1a", 0, 0, 0], ["Mn", "1d", 0.5, 0.5, 0.5], ["Cu", "4i", 0, 0.5, 0.2643], ["Ga", "1b", 0, 0, 0.5], ["Ga", "1c", 0.5, 0.5, 0]], "relaxed_in": "r²SCAN", "starting_structure": "a calculated one from the Open Quantum Materials Database"}, "ground_state": {"method": "r²SCAN", "program": "dft", "energy_above_hull_meV_per_atom": 58}, "notes_on_the_results": {"notes": ["By their coarse meshes of k-points, the list's energies can be several meV off.", "The polarisation is averaged over about 0.1 eV, and is negative since it favours the minority spin.", "This is the lowest state found from seven collinear starts. The list's distances and energies, per Mn, are from rougher runs with fewer k-points, on the structure relaxed from parallel spins. With the two compared states relaxed and with the full k-points, the best other state of short period (spins opposed in all of the pairs at 4.29 Å and none at 5.98 Å) lies 48 meV per Mn higher. An order that turns over less often, as with two layers up and two down, or unevenly, as with one spin in four, lies closer to parallel spins, at +24 meV per Mn with the full k-points, but isn't counted as the best other state. The list leaves out further states, from +111 up."]}}